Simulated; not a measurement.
{"material": "amorphous Ca₀.₈La₀.₂O₁.₁ on Si", "family": "amorphous insulators on silicon, germanium and other cubic channels", "design": {"channel": "Si", "host": "Ca", "guest": "La", "share": 0.2, "nitrogen": 0}, "what": "one cell of amorphous Ca₀.₈La₀.₂O₁.₁", "formula": "Ca40La10O55", "method": "Quenched from the melt with the learned potential PET-MAD, which also gave the vibrations, and relaxed with its cell in r²SCAN (our DFT code). The gap with vibrations is from one snapshot, so its difference from the gap at rest is noisy. A gap is at Γ. It passes over one filled level for every 20 anions, and up to as many empty ones that are spread over fewer than ten atoms. The optical permittivity is from r²SCAN in VASP.", "check_against_measurements": {"summary": "This method failed its check, against internal photoemission from one group on 12 channels and photoemission from seven groups on silicon. Between channels, a change in the insulator's conduction edge over the channel's valence edge was 0.68 eV off (root mean square), where 0.5 was allowed and predicting no change gives 0.70. A change of insulator was 0.69 eV off for electrons, against 0.64, and 0.87 for holes, against 0.92. Without silica, both were about twice as far off as predicting no change. Against internal photoemission, the conduction edges of insulators other than silica lay 0.5 eV too low on silicon, on average, and 0.5 eV too high on germanium. Barriers for holes were 0.7 eV too high on average, and Al₂O₃'s and HfO₂'s on silicon 0.9 to 2.3 eV too high. Nine of the alloy channels weren't compared, SiGe among them. The channel's gap, which the barrier for electrons subtracts, is unchecked, as are the density, the permittivity and the bonds.", "properties": {}}, "caveats": ["By our own rule, a cell is partly crystallised if its cations' strongest Bragg peak is over half a perfect crystal's. Glassy ones have 0.15 to 0.4 of it, and some lie between.", "The hybrid's gaps of these glasses can miss those of real films by about 2 eV either way. Silica's is 9.9 eV against a measured 8.9 (Afanas'ev and Stesmans, 2000)."], "quench_ps": 13.8, "partly_crystallised": false, "density_g_cm3": 3.397, "optical_permittivity_zz": 3.261, "gap_ev": {"r2scan": 3.007, "hse06": 3.951, "dielectric_dependent_pbe0": 5.151, "dielectric_dependent_pbe0_with_vibrations": 5.085}, "cations": {"Ca": {"anions_around": 4.925, "median_bond_angstrom": 2.323}, "La": {"anions_around": 5.7, "median_bond_angstrom": 2.414}}, "largest_force_left_ev_angstrom": 0.026, "structure_from_learned_potential": {"lattice_angstrom": [[12.382, 0.0, 0.0], [0.0, 12.382, 0.0], [0.0, 0.0, 12.382]], "sites_fractional": [["O", 0.8506, 0.114, 0.4114], ["Ca", 0.603, 0.4735, 0.6024], ["Ca", 0.94, 0.7426, 0.3359], ["Ca", 0.1935, 0.3206, 0.15], ["Ca", 0.955, 0.7967, 0.6657], ["Ca", 0.5753, 0.8535, 0.9716], ["O", 0.4696, 0.4171, 0.4741], ["O", 0.4707, 0.6944, 0.9395], ["O", 0.5821, 0.9219, 0.3798], ["O", 0.237, 0.94, 0.0788], ["O", 0.6926, 0.6064, 0.9786], ["O", 0.1779, 0.477, 0.8347], ["Ca", 0.6313, 0.9292, 0.2064], ["Ca", 0.8554, 0.5872, 0.5545], ["O", 0.9903, 0.5818, 0.4091], ["Ca", 0.7821, 0.2996, 0.4838], ["Ca", 0.6795, 0.7691, 0.409], ["Ca", 0.1314, 0.092, 0.0566], ["Ca", 0.0472, 0.4467, 0.9758], ["Ca", 0.7855, 0.3604, 0.7685], ["O", 0.4553, 0.4416, 0.2119], ["O", 0.2839, 0.6506, 0.3807], ["O", 0.6308, 0.3092, 0.6831], ["O", 0.957, 0.6166, 0.6967], ["O", 0.0223, 0.8062, 0.1743], ["Ca", 0.3879, 0.5763, 0.5108], ["Ca", 0.2774, 0.5426, 0.2369], ["O", 0.7209, 0.561, 0.2174], ["O", 0.307, 0.2033, 0.0891], ["Ca", 0.4159, 0.7597, 0.317], ["O", 0.5453, 0.0044, 0.0738], ["O", 0.8445, 0.7672, 0.5043], ["Ca", 0.8692, 0.241, 0.015], ["La", 0.8609, 0.9652, 0.8653], ["O", 0.2102, 0.5457, 0.5839], ["Ca", 0.2881, 0.8549, 0.7614], ["O", 0.8008, 0.1167, 0.1511], ["Ca", 0.4372, 0.9935, 0.4754], ["Ca", 0.6919, 0.2411, 0.2261], ["O", 0.2028, 0.4816, 0.0744], ["O", 0.9785, 0.6153, 0.9927], ["La", 0.1721, 0.9043, 0.2547], ["O", 0.7924, 0.8344, 0.2652], ["Ca", 0.2576, 0.154, 0.5749], ["Ca", 0.1964, 0.9169, 0.5267], ["O", 0.8674, 0.4076, 0.928], ["O", 0.3559, 0.6798, 0.1429], ["O", 0.8411, 0.3422, 0.1987], ["O", 0.5339, 0.6562, 0.418], ["Ca", 0.7474, 0.4487, 0.0691], ["La", 0.9317, 0.9698, 0.4904], ["O", 0.4107, 0.9282, 0.8762], ["O", 0.7607, 0.884, 0.0123], ["O", 0.0637, 0.8478, 0.4127], ["La", 0.5241, 0.6, 0.1022], ["Ca", 0.7347, 0.1316, 0.6937], ["La", 0.894, 0.9547, 0.1509], ["Ca", 0.3424, 0.809, 0.0112], ["Ca", 0.5121, 0.2433, 0.5478], ["La", 0.3041, 0.5582, 0.945], ["O", 0.3281, 0.9829, 0.6345], ["O", 0.0858, 0.0619, 0.5338], ["Ca", 0.5886, 0.4956, 0.3482], ["O", 0.4655, 0.4548, 0.944], ["O", 0.7396, 0.4757, 0.462], ["O", 0.8529, 0.2566, 0.6421], ["O", 0.3807, 0.1627, 0.4486], ["La", 0.8494, 0.6121, 0.8568], ["O", 0.7211, 0.5375, 0.729], ["O", 0.3108, 0.8989, 0.3807], ["Ca", 0.3897, 0.0609, 0.0113], ["Ca", 0.1305, 0.6268, 0.735], ["Ca", 0.1121, 0.4314, 0.451], ["Ca", 0.8616, 0.478, 0.3187], ["O", 0.2193, 0.7299, 0.8887], ["O", 0.9572, 0.3303, 0.4146], ["O", 0.9345, 0.7922, 0.8452], ["La", 0.9585, 0.2118, 0.2706], ["O", 0.1441, 0.7885, 0.6446], ["O", 0.0526, 0.05, 0.2219], ["O", 0.2181, 0.3833, 0.3154], ["O", 0.6403, 0.2982, 0.0672], ["O", 0.865, 0.9744, 0.6686], ["Ca", 0.6714, 0.0643, 0.4438], ["Ca", 0.1394, 0.6804, 0.4797], ["Ca", 0.4574, 0.3183, 0.0636], ["Ca", 0.6421, 0.1326, 0.9907], ["O", 0.1593, 0.3084, 0.5821], ["O", 0.782, 0.1438, 0.8726], ["O", 0.9976, 0.9807, 0.9872], ["O", 0.4487, 0.5096, 0.7025], ["O", 0.3798, 0.2394, 0.6905], ["O", 0.5833, 0.0735, 0.602], ["Ca", 0.3823, 0.3151, 0.3488], ["Ca", 0.7563, 0.7162, 0.1203], ["O", 0.6338, 0.2321, 0.3961], ["O", 0.4917, 0.1738, 0.9026], ["Ca", 0.5628, 0.5787, 0.8356], ["Ca", 0.4518, 0.0677, 0.7472], ["Ca", 0.0061, 0.2228, 0.566], ["Ca", 0.498, 0.3224, 0.8057], ["La", 0.0606, 0.7792, 0.989], ["La", 0.2765, 0.4027, 0.6876], ["O", 0.5811, 0.7703, 0.1461], ["O", 0.039, 0.2564, 0.0787]]}, "structure_after_r2scan": {"lattice_angstrom": [[12.283, -0.199, 0.192], [-0.199, 12.544, 0.091], [0.192, 0.091, 12.292]], "sites_fractional": [["O", 0.8599, 0.1176, 0.4318], ["Ca", 0.5986, 0.4796, 0.6034], ["Ca", 0.9396, 0.7414, 0.3361], ["Ca", 0.1929, 0.3168, 0.147], ["Ca", 0.9654, 0.7967, 0.6665], ["Ca", 0.5783, 0.8515, 0.9732], ["O", 0.4635, 0.4197, 0.4797], ["O", 0.4749, 0.6951, 0.9355], ["O", 0.5876, 0.9288, 0.3803], ["O", 0.2337, 0.936, 0.0706], ["O", 0.6945, 0.6092, 0.9798], ["O", 0.1768, 0.473, 0.8333], ["Ca", 0.6345, 0.9317, 0.2032], ["Ca", 0.8502, 0.592, 0.5584], ["O", 0.9886, 0.5826, 0.4095], ["Ca", 0.7773, 0.309, 0.4973], ["Ca", 0.6775, 0.7775, 0.4148], ["Ca", 0.1305, 0.0952, 0.0533], ["Ca", 0.0473, 0.447, 0.9766], ["Ca", 0.7837, 0.3659, 0.7686], ["O", 0.4567, 0.4382, 0.2133], ["O", 0.2852, 0.6466, 0.3794], ["O", 0.6307, 0.3179, 0.6775], ["O", 0.9606, 0.6214, 0.6934], ["O", 0.0223, 0.8096, 0.1745], ["Ca", 0.3852, 0.5787, 0.5128], ["Ca", 0.2682, 0.5424, 0.2352], ["O", 0.7215, 0.5599, 0.2176], ["O", 0.3028, 0.1991, 0.0809], ["Ca", 0.4176, 0.7585, 0.3115], ["O", 0.5379, 0.9967, 0.0732], ["O", 0.8432, 0.7699, 0.5079], ["Ca", 0.8636, 0.2443, 0.0159], ["La", 0.8646, 0.9652, 0.8661], ["O", 0.2056, 0.5404, 0.5834], ["Ca", 0.3015, 0.8467, 0.7536], ["O", 0.7929, 0.1125, 0.1701], ["Ca", 0.4377, 0.999, 0.4645], ["Ca", 0.6844, 0.2436, 0.2275], ["O", 0.2037, 0.4769, 0.0727], ["O", 0.9882, 0.616, 0.9874], ["La", 0.1724, 0.9112, 0.2529], ["O", 0.7932, 0.8335, 0.2681], ["Ca", 0.255, 0.1496, 0.5762], ["Ca", 0.1996, 0.9136, 0.5244], ["O", 0.8652, 0.4107, 0.9278], ["O", 0.353, 0.6756, 0.1388], ["O", 0.8378, 0.3435, 0.1949], ["O", 0.5338, 0.6592, 0.4206], ["Ca", 0.7448, 0.4495, 0.0701], ["La", 0.9314, 0.9636, 0.4912], ["O", 0.4156, 0.9262, 0.871], ["O", 0.76, 0.8877, 0.0183], ["O", 0.0667, 0.8427, 0.4146], ["La", 0.5217, 0.5995, 0.1015], ["Ca", 0.7413, 0.1296, 0.6968], ["La", 0.8952, 0.9563, 0.1528], ["Ca", 0.3441, 0.8058, 0.0081], ["Ca", 0.5129, 0.2453, 0.5454], ["La", 0.3072, 0.5554, 0.9383], ["O", 0.3323, 0.9819, 0.6293], ["O", 0.0881, 0.0525, 0.5388], ["Ca", 0.5893, 0.5017, 0.3501], ["O", 0.4698, 0.4532, 0.9464], ["O", 0.7365, 0.4803, 0.4638], ["O", 0.8576, 0.2613, 0.65], ["O", 0.3807, 0.1658, 0.4448], ["La", 0.854, 0.613, 0.8587], ["O", 0.7239, 0.5413, 0.7266], ["O", 0.3151, 0.8979, 0.3733], ["Ca", 0.3865, 0.056, 0.0074], ["Ca", 0.1333, 0.6227, 0.7363], ["Ca", 0.1047, 0.4297, 0.4532], ["Ca", 0.8619, 0.4776, 0.3186], ["O", 0.2253, 0.7274, 0.8869], ["O", 0.9501, 0.3337, 0.4128], ["O", 0.9367, 0.7943, 0.8458], ["La", 0.9495, 0.2139, 0.2714], ["O", 0.1553, 0.7824, 0.6436], ["O", 0.0515, 0.0534, 0.2248], ["O", 0.2093, 0.3819, 0.3128], ["O", 0.6424, 0.2927, 0.0629], ["O", 0.8649, 0.9745, 0.672], ["Ca", 0.6794, 0.07, 0.4444], ["Ca", 0.1388, 0.6767, 0.4796], ["Ca", 0.4591, 0.3164, 0.0647], ["Ca", 0.6375, 0.1291, 0.9898], ["O", 0.1563, 0.3007, 0.5756], ["O", 0.7843, 0.138, 0.8769], ["O", 0.0011, 0.9815, 0.9855], ["O", 0.4417, 0.5124, 0.7091], ["O", 0.3756, 0.2372, 0.691], ["O", 0.5876, 0.0803, 0.6035], ["Ca", 0.3728, 0.3228, 0.3544], ["Ca", 0.7551, 0.7177, 0.1249], ["O", 0.641, 0.2354, 0.4018], ["O", 0.4942, 0.1708, 0.8979], ["Ca", 0.5667, 0.5789, 0.8359], ["Ca", 0.4531, 0.0685, 0.7431], ["Ca", 0.9991, 0.2114, 0.5576], ["Ca", 0.4933, 0.3208, 0.8042], ["La", 0.0659, 0.7849, 0.9873], ["La", 0.2701, 0.397, 0.6829], ["O", 0.5788, 0.7686, 0.1523], ["O", 0.0359, 0.2539, 0.0767]]}, "run_times": ["r²SCAN and HSE06 on the channel's crystal in our DFT code (8 atoms): 26 s on 16 vCPUs (Intel Xeon).", "melt, quench and vibrations of the glass with PET-MAD, 6 runs (105 atoms): 1,251 to 3,013 s each on 4 vCPUs (AMD EPYC, Intel Xeon).", "r²SCAN relaxation of the glass in our DFT code, 6 runs (105 atoms): 116 to 1,186 s each on 16 vCPUs (AMD EPYC, Intel Xeon).", "levels of the glass in our DFT code, once with HSE06 and twice with dielectric-dependent PBE0, 6 runs (105 atoms): 296 to 961 s each on 16 vCPUs (AMD EPYC, Intel Xeon).", "melt and quench of the insulator on the channel with PET-MAD, 10 runs (230 atoms): 523 to 1,324 s each on 16 vCPUs (AMD EPYC, Intel Xeon).", "r²SCAN relaxation of the stack in our DFT code, 10 runs (230 atoms): 202 to 426 s each on 16 vCPUs (AMD EPYC, Intel Xeon)."]}